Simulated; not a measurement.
{"film": "amorphous InGaZnO₄ of low density (4.75 g/cm³)", "defect": "one N in place of an O", "method": "Plane-wave PAW DFT in our DFT code, at the one k-point (¼, ¼, ¼) and at the film's own fixed lattice. r²SCAN found the structures, with the middle of a smooth cutoff at 330 eV in the searches and then at 540 eV. HSE06, DD-PBE0 and HISS are single points at those structures, at 510 eV. DD-PBE0 has 1/ε∞ = 0.337 of exact exchange, by the film's calculated ε∞, and HISS is a double range-separated hybrid. An even number of electrons was relaxed without spin, and then tested for a lower magnetic state in r²SCAN, but not in the hybrids. \"HSE06, relaxed\" is no single point, but has each structure converged again in HSE06. At each charge DFT relaxed starting structures about the site. Where a first round of those gave a form of the wanted sort, with an even number of electrons, a learned potential proposed more. The lowest form of that sort was taken, which needn't be the lowest in the cell. Where hops were searched, it then settled, step by step, into any lower minimum that it reaches with its charge kept, either over less than 0.2 eV or, if that minimum is no hop away, by a way no higher than its lowest hop. The film wasn't annealed about it. At −1 it's the ion N³⁻ at the chosen O's site, or within 2.5 Å of it. At 0 that N has one hole, and at +1 it's bonded to a neighbouring O, wherever the two then lie. A lone N with two holes, or one that is bonded to several O, wasn't searched. A single hole counts as trapped if two atoms have at least 0.45 of its spin in r²SCAN, by Hirshfeld's moments. r²SCAN tends to spread a hole, and to distort the film too little about it. It may find none where a hybrid would, and the hybrids' single points may bind one too weakly. That, or a missed form, would make the correlation energy U too low. A formation energy has the Fermi level at the same method's conduction edge, counts N from ½N₂ and O from ½O₂ at rest, and has Kumagai and Oba's correction for a charge's images. A level (q/q′) is the Fermi level at which those charges' lowest forms tie. Unless they say otherwise, levels are counted from the same method's conduction edge in the perfect cell, with its atoms at rest, so a positive one is in the band. The valence edge is that cell's highest filled level, and a level under it means that the holes would rather be in the band. Two charges' forms may lie at different places, and what is calculated from both then includes the energy of that move. A site that has no such form, as one that traps nothing, has no value. Two sites that lead to one form count once. Each quantity is over the sites that have it in all the methods shown, if there are at least four, and a method that lacks over a fifth of its sites isn't shown. Any groups are by the metals about the defect's anion, or for a level or a filling about the O that was taken out.", "film's_making": "The film is modelled by 8 cubic, periodic and stoichiometric cells of 168 atoms, with no surface and no hydrogen of their own. A learned potential cooled each from a melt, at 10 K/ps from 1,900 to 700 K, in a swollen box that it then released, which left it less dense, with wider voids. r²SCAN relaxed the cells to zero pressure, though a cube keeps a shear stress of about 1 GPa, and aged them: it put a vacancy (neutral, and +2) or a proton at each O, or a hydride beside each metal atom, relaxed, undid that and relaxed again, and kept any form that was over 0.04 eV lower with no O–O or metal–metal bond. A wider search can still find lower ones. A sputtered or ALD film isn't made so, and its structure may differ.", "known_errors": {"levels": "At 30 sites of ten such defects in three compositions, r²SCAN's search was repeated with up to twice the starts and other random shakes. Of their 55 forms, 51 kept their energy within 0.05 eV. The other four differed by 0.3 to 0.5 eV (20 to 35% of r²SCAN's mean gap), two each way, so a search can miss a lower form. In cells four times as large, relaxed again in r²SCAN at the lower cutoff and with no new search, 55 formation energies moved by 0.13 eV, and 39 levels by 0.12 (root mean squares; both about 9% of that gap). Those of charged added O, of two holes and of two trapped electrons moved by up to 0.5. At the same structures, 16 r²SCAN levels differed in VASP by 0.04 eV, and 47 formation energies by 0.08 (root mean squares; 3 and 6% of that gap). From each method's conduction edge, 27 two-electron levels of added O, and of N, F or Cl in an O's place, lay on average 0.60 eV higher in r²SCAN than in the RPA with G₀W₀'s edge, and 0.42 higher in HSE06 (20 and 14% of G₀W₀'s gap). DD-PBE0's and HISS's differed from the RPA's by 2 and 4% of it (root mean squares)."}, "lab_check": {"levels": "No energy or level of this defect in an amorphous film was compared with a measurement, so those and their trends with composition are unchecked. In crystals, the enthalpies of making Zn₃N₂, GaN and InN from their metals' oxides and N₂, with O₂ given off, were compared with measured ones, at 298 K and with r²SCAN's harmonic modes. HSE06's were 8% too low (0.39 eV for each N; a root mean square), which misses our bar of 0.2 eV, DD-PBE0's 8%, r²SCAN's 6% and HISS's 3%. HSE06's changes between metals were off by 22% of the measured changes, within our bar of 50%. In crystalline ZnO, the (0/−1) level's depth under the conduction edge was compared with a measured optical threshold. HSE06's was 45% too shallow (0.95 eV), which misses our bar of 0.3 eV, r²SCAN's 72%, DD-PBE0's 30% and HISS's 27%, though a threshold can overstate a level's depth. There HSE06 puts most of the neutral form's hole on N, as is observed. The level's change between oxides is unchecked. HSE06's gap of amorphous InGaZnO₄ is 21% under measured ones, and DD-PBE0's and HISS's are 8 to 9% over."}, "density_g/cm³": 4.75, "sites": "16 in 8 cells, each an O that was chosen at random, apart from its cell's others", "of_which_are_in_a_lower_form_of_their_cell,_to_which_the_defect_led,_and_needn't_be_typical": 1, "mean_gap_eV": {"r²SCAN": 1.48, "HSE06": 2.61, "DD-PBE0": 4.15, "HISS": 3.46, "HSE06, relaxed": 2.65}, "sites_with_a_form_from_r²SCAN's_search,_by_charge": {"+1": 16, "0": 16, "−1": 16}, "sites_with_both_even_charges,_by_the_stablest_at_the_conduction_edge": {"r²SCAN": {"−1": 16}, "HSE06": {"−1": 16}, "DD-PBE0": {"−1": 16}, "HISS": {"−1": 16}, "HSE06, relaxed": {"−1": 16}}, "the level (+1/−1) from the conduction edge, in eV": {"sites": 16, "mean": {"r²SCAN": -0.77, "HSE06": -0.95, "DD-PBE0": -1.58, "HISS": -1.29, "HSE06, relaxed": -0.98}, "standard_deviation": {"r²SCAN": 0.2, "HSE06": 0.21, "DD-PBE0": 0.22, "HISS": 0.24, "HSE06, relaxed": 0.21}, "least": {"r²SCAN": -1.09, "HSE06": -1.32, "DD-PBE0": -1.94, "HISS": -1.67, "HSE06, relaxed": -1.35}, "most": {"r²SCAN": -0.45, "HSE06": -0.59, "DD-PBE0": -1.16, "HISS": -0.81, "HSE06, relaxed": -0.61}}, "the level (+1/0) from the conduction edge, in eV": {"sites": 16, "mean": {"r²SCAN": -1.08, "HSE06": -1.17, "DD-PBE0": -1.88, "HISS": -1.68, "HSE06, relaxed": -1.19}, "standard_deviation": {"r²SCAN": 0.41, "HSE06": 0.46, "DD-PBE0": 0.5, "HISS": 0.55, "HSE06, relaxed": 0.46}, "least": {"r²SCAN": -1.64, "HSE06": -1.84, "DD-PBE0": -2.6, "HISS": -2.44, "HSE06, relaxed": -1.87}, "most": {"r²SCAN": -0.43, "HSE06": -0.42, "DD-PBE0": -1.01, "HISS": -0.63, "HSE06, relaxed": -0.44}}, "the level (0/−1) from the conduction edge, in eV": {"sites": 16, "mean": {"r²SCAN": -0.45, "HSE06": -0.73, "DD-PBE0": -1.28, "HISS": -0.9, "HSE06, relaxed": -0.77}, "standard_deviation": {"r²SCAN": 0.26, "HSE06": 0.28, "DD-PBE0": 0.3, "HISS": 0.32, "HSE06, relaxed": 0.27}, "least": {"r²SCAN": -0.96, "HSE06": -1.26, "DD-PBE0": -1.85, "HISS": -1.49, "HSE06, relaxed": -1.29}, "most": {"r²SCAN": -0.07, "HSE06": -0.33, "DD-PBE0": -0.84, "HISS": -0.48, "HSE06, relaxed": -0.37}}, "the level (+1/−1) over the valence edge, in eV": {"sites": 16, "mean": {"r²SCAN": 0.71, "HSE06": 1.65, "DD-PBE0": 2.57, "HISS": 2.17, "HSE06, relaxed": 1.67}, "standard_deviation": {"r²SCAN": 0.27, "HSE06": 0.26, "DD-PBE0": 0.28, "HISS": 0.31, "HSE06, relaxed": 0.26}, "least": {"r²SCAN": -0.01, "HSE06": 0.97, "DD-PBE0": 1.85, "HISS": 1.39, "HSE06, relaxed": 1.01}, "most": {"r²SCAN": 1.11, "HSE06": 2.05, "DD-PBE0": 2.94, "HISS": 2.58, "HSE06, relaxed": 2.07}}, "the level (+1/0) over the valence edge, in eV": {"sites": 16, "mean": {"r²SCAN": 0.4, "HSE06": 1.44, "DD-PBE0": 2.27, "HISS": 1.79, "HSE06, relaxed": 1.46}, "standard_deviation": {"r²SCAN": 0.43, "HSE06": 0.46, "DD-PBE0": 0.5, "HISS": 0.54, "HSE06, relaxed": 0.46}, "least": {"r²SCAN": -0.47, "HSE06": 0.8, "DD-PBE0": 1.61, "HISS": 1.05, "HSE06, relaxed": 0.79}, "most": {"r²SCAN": 1.01, "HSE06": 2.15, "DD-PBE0": 3.07, "HISS": 2.74, "HSE06, relaxed": 2.19}}, "the level (0/−1) over the valence edge, in eV": {"sites": 16, "mean": {"r²SCAN": 1.03, "HSE06": 1.87, "DD-PBE0": 2.87, "HISS": 2.56, "HSE06, relaxed": 1.89}, "standard_deviation": {"r²SCAN": 0.33, "HSE06": 0.35, "DD-PBE0": 0.39, "HISS": 0.43, "HSE06, relaxed": 0.34}, "least": {"r²SCAN": 0.45, "HSE06": 1.15, "DD-PBE0": 2.02, "HISS": 1.58, "HSE06, relaxed": 1.23}, "most": {"r²SCAN": 1.43, "HSE06": 2.31, "DD-PBE0": 3.34, "HISS": 3.09, "HSE06, relaxed": 2.31}}, "the correlation energy U, which is the second electron's level less the first's, in eV": {"sites": 16, "mean": {"r²SCAN": 0.63, "HSE06": 0.43, "DD-PBE0": 0.6, "HISS": 0.78, "HSE06, relaxed": 0.43}, "standard_deviation": {"r²SCAN": 0.55, "HSE06": 0.63, "DD-PBE0": 0.69, "HISS": 0.76, "HSE06, relaxed": 0.63}, "least": {"r²SCAN": -0.42, "HSE06": -0.71, "DD-PBE0": -0.56, "HISS": -0.41, "HSE06, relaxed": -0.71}, "most": {"r²SCAN": 1.34, "HSE06": 1.24, "DD-PBE0": 1.54, "HISS": 1.8, "HSE06, relaxed": 1.24}}, "the formation energy at charge +1, in eV": {"sites": 16, "mean": {"r²SCAN": 5.62, "HSE06": 5.79, "DD-PBE0": 6.51, "HISS": 6.39, "HSE06, relaxed": 5.8}, "standard_deviation": {"r²SCAN": 0.43, "HSE06": 0.48, "DD-PBE0": 0.53, "HISS": 0.57, "HSE06, relaxed": 0.49}, "least": {"r²SCAN": 4.75, "HSE06": 4.84, "DD-PBE0": 5.5, "HISS": 5.31, "HSE06, relaxed": 4.86}, "most": {"r²SCAN": 6.29, "HSE06": 6.48, "DD-PBE0": 7.27, "HISS": 7.13, "HSE06, relaxed": 6.51}}, "the formation energy at charge 0, in eV": {"sites": 16, "mean": {"r²SCAN": 4.54, "HSE06": 4.62, "DD-PBE0": 4.64, "HISS": 4.71, "HSE06, relaxed": 4.61}, "standard_deviation": {"r²SCAN": 0.18, "HSE06": 0.21, "DD-PBE0": 0.24, "HISS": 0.25, "HSE06, relaxed": 0.2}, "least": {"r²SCAN": 4.15, "HSE06": 4.19, "DD-PBE0": 4.18, "HISS": 4.25, "HSE06, relaxed": 4.19}, "most": {"r²SCAN": 4.75, "HSE06": 5.04, "DD-PBE0": 5.18, "HISS": 5.29, "HSE06, relaxed": 4.99}}, "the formation energy at charge −1, in eV": {"sites": 16, "mean": {"r²SCAN": 4.09, "HSE06": 3.89, "DD-PBE0": 3.36, "HISS": 3.81, "HSE06, relaxed": 3.85}, "standard_deviation": {"r²SCAN": 0.32, "HSE06": 0.32, "DD-PBE0": 0.32, "HISS": 0.31, "HSE06, relaxed": 0.31}, "least": {"r²SCAN": 3.46, "HSE06": 3.29, "DD-PBE0": 2.83, "HISS": 3.31, "HSE06, relaxed": 3.26}, "most": {"r²SCAN": 4.55, "HSE06": 4.39, "DD-PBE0": 3.89, "HISS": 4.34, "HSE06, relaxed": 4.34}}, "the energy of filling the same site's vacancy from ½N₂, from charge 0 to −1, with electrons at the conduction edge, in eV": {"sites": 13, "mean": {"r²SCAN": 0.52, "HSE06": 0.47, "DD-PBE0": -0.21, "HISS": -0.01, "HSE06, relaxed": 0.44}, "standard_deviation": {"r²SCAN": 0.62, "HSE06": 0.63, "DD-PBE0": 0.63, "HISS": 0.64, "HSE06, relaxed": 0.63}, "least": {"r²SCAN": -0.63, "HSE06": -0.64, "DD-PBE0": -1.27, "HISS": -1.06, "HSE06, relaxed": -0.67}, "most": {"r²SCAN": 1.22, "HSE06": 1.27, "DD-PBE0": 0.61, "HISS": 0.86, "HSE06, relaxed": 1.24}}, "the energy of filling the same site's vacancy from ½N₂, from charge +2 to −1, with electrons at the conduction edge, in eV": {"sites": 11, "mean": {"r²SCAN": 0.02, "HSE06": -0.44, "DD-PBE0": -2.33, "HISS": -1.51, "HSE06, relaxed": -0.53}, "standard_deviation": {"r²SCAN": 0.63, "HSE06": 0.61, "DD-PBE0": 0.62, "HISS": 0.63, "HSE06, relaxed": 0.6}, "least": {"r²SCAN": -0.88, "HSE06": -1.37, "DD-PBE0": -3.27, "HISS": -2.44, "HSE06, relaxed": -1.44}, "most": {"r²SCAN": 1.06, "HSE06": 0.53, "DD-PBE0": -1.3, "HISS": -0.36, "HSE06, relaxed": 0.41}, "note": "Those that have it needn't be typical."}}